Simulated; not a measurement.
{"formula": "C2H7AgN6O", "space_group": "P2_1/c", "property": "Bader charges", "method": {"name": "r²SCAN+rVV10, with Bader's analysis of the density", "program": "our DFT code", "known_error": "In our tests on over 100 crystals, our DFT code's and VASP's mean charges of an element differed by 0.01 e in the median, and by about 0.3 e at most, in perchlorates, where our DFT code's match a calculation with all the electrons."}, "notes": ["Sites are numbered by element in the order of the structure's list, and are given only where an element's atoms differ by 0.05 e or more.", "A Bader charge is not an oxidation state: in a salt it's usually smaller, and in an alloy it also counts how the atoms share the space.", "Our own script averages the atoms' charges, and gives any maximum of the density on a bond between two like atoms of a non-metal or metalloid to those atoms.", "The remaining notes are on the crystal's structure and ground state.", "r²SCAN+rVV10 puts Cu's and Ag's filled d levels too high, so such a compound's gap is typically 0.6 to 1.1 eV too narrow, and can close."], "values": {"mean_charges_e": {"Ag": 0.58, "C": 0.97, "O": -1.24, "N": -0.59, "H": 0.32}, "charges_of_unlike_sites_e": {"C1": 0.34, "C2": 1.6, "N1": -0.75, "N2": -0.76, "N3": -0.14, "N4": -0.78, "N5": -0.93, "N6": -0.16, "H1": 0.61, "H2": 0.46, "H3": 0.61, "H4": 0.43, "H5": 0.05, "H6": 0.05, "H7": 0.05}, "mean_basin_volumes_Å3": {"Ag": 22.2, "C": 6.7, "O": 18.9, "N": 11.3, "H": 4.0}}, "structure": {"cell": {"a": 6.242, "b": 15.451, "c": 6.458, "beta": 104.98}, "sites": [["Ag", "4e", 0.0548, 0.2423, 0.1246], ["C", "4e", 0.4002, 0.0915, 0.8222], ["C", "4e", 0.4327, 0.7368, 0.6157], ["O", "4e", 0.0951, 0.0095, 0.3067], ["N", "4e", 0.2038, 0.6168, 0.505], ["N", "4e", 0.2618, 0.7087, 0.0422], ["N", "4e", 0.3463, 0.6283, 0.0768], ["N", "4e", 0.3812, 0.217, 0.3065], ["N", "4e", 0.4132, 0.65, 0.6118], ["N", "4e", 0.4443, 0.1329, 0.334], ["H", "4e", 0.1515, 0.5296, 0.9267], ["H", "4e", 0.1565, 0.5722, 0.6026], ["H", "4e", 0.2159, 0.0509, 0.3159], ["H", "4e", 0.2113, 0.5866, 0.3666], ["H", "4e", 0.2699, 0.1214, 0.6964], ["H", "4e", 0.3309, 0.074, 0.956], ["H", "4e", 0.4563, 0.0333, 0.7561]], "relaxed_in": "r²SCAN+rVV10", "starting_structure": "a measured one from the Crystallography Open Database"}, "ground_state": {"method": "r²SCAN+rVV10", "program": "our DFT code", "energy_above_hull_meV_per_atom": 274, "magnetic_order": "none"}, "notes_on_the_results": {"notes": ["The remaining notes are on the crystal's structure and ground state.", "Its volume ends 7% smaller than in the measured structure from which it began. The calculation leaves out thermal and zero-point expansion."]}, "run_times": {"this_property": ["Our DFT code, r²SCAN+rVV10 single point with Bader charges (68 atoms, 64 k-points): 43 s on 16 vCPUs (Intel Xeon)."]}}